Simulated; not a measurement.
{"material": "amorphous SiO₂/largely crystalline HfO₂ with an oxide layer of 75% Dy and 25% Ti", "family": "dipole layers between amorphous silica and largely crystalline hafnia", "design": {"dopant": "Dy", "codopant": "Ti", "share": 25}, "added_cations_1e14_per_cm2": {"Dy": 5.44, "Ti": 1.81}, "method": "Learned potentials made this structure. NEP89 quenched the two films, and PET-MAD relaxed them, and then, with every mass set to 25 u, melted the middle of the stack at 5000 K, held it at 3200 K for 4.5 ps, cooled it to 1400 K in 9 ps and then to 100 K, and relaxed it. r²SCAN in our DFT code at 500 eV (PAW, Γ point, dipole correction) then relaxed it for up to 12 steps, towards 0.12 eV/Å. Atoms tagged 0 stayed where the potentials put them, and those tagged 2 moved as one body. The undoped stacks' and crystalline oxides' values were calculated beforehand in our DFT code, with the same PAW files. A threshold shift is the vacuum step of a blank, which is the same stack with a layer of HfO₂, less this stack's. The learned potential is poor for open 4f shells, so it melted Y in place of Dy, and only the DFT relaxation tells the two apart. There Dy is trivalent, with its 4f electrons held in the core, so their levels are left out of the gap.", "check_against_measurements": "This method missed its check: for six elements, differences between mean shifts were 0.32 V off, where 0.25 was allowed and predicting no change gives 0.44. That supports a large change's direction, and not its size. The other quantities are unchecked. Measured with Dy alone, in other stacks: about −0.25 V from a 1 nm cap, of which an unknown share reached the interface (Van Elshocht et al., Journal of Vacuum Science and Technology B 27, 209, 2009). Measured with Ti alone, in other stacks: about +0.25 V for 1 nm of its oxide (Maeng et al., Applied Physics Letters 96, 082905, 2010).", "limits": "There is no silicon channel, gate metal or fixed charge, and the layer was put at the interface by hand. The potentials have no explicit long-range electrostatics. PET-MAD's energies favour large dipoles more than r²SCAN's do, so it probably exaggerates differences between layers. The slab's free faces can set its gap. The melt's height is fixed by an assumed volume for each oxide, which the added thickness mostly repeats.", "note": "This is one small glass. Its step scatters from glass to glass by 0.6 to 1.2 V, depending on the layer, so only the mean of many is a prediction. A state's shares are as our DFT code divides it among the atoms, and another division would give other shares.", "caution": "Some of these results are doubtful; see the notes after them.", "zero_of_the_shifts": "The blank only adds HfO₂ to HfO₂, which should shift nothing, yet its vacuum step lies 0.26 ± 0.05 V from that of the stack with no layer, for an unknown cause. So the zero of these shifts is unsure by about that much, and those from the blank were mostly more negative than the measured ones. This layer's mean shift is negative from the blank and positive from the stack with no layer, so the calculation doesn't show which way it moves a threshold.", "threshold_shift_of_all_cells_V": {"mean": -0.188, "standard_error": 0.069, "cells": 127, "mean_from_the_stack_with_no_layer": 0.077}, "r2SCAN": {"vacuum_step_hafnia_less_silica_eV": -1.723, "slab_gap_eV": 4.145, "highest_filled_state_shares": {"O": 0.95, "Si": 0.01, "Hf": 0.02, "Dy": 0.01, "Ti": 0.01}, "lowest_empty_state_shares": {"O": 0.2, "Si": 0.01, "Hf": 0.01, "Dy": 0.01, "Ti": 0.76}, "threshold_shift_V": 0.578, "largest_force_left_eV_per_angstrom": 0.058, "dopants": {"Dy": {"effective_coordination_number": 5.57, "oxygen_bond_angstrom": 2.268, "share_of_its_oxygens_on_Si": 0.23, "share_of_its_oxygens_on_Hf": 0.9}, "Ti": {"effective_coordination_number": 4.31, "oxygen_bond_angstrom": 1.845, "share_of_its_oxygens_on_Si": 0.5, "share_of_its_oxygens_on_Hf": 0.38}}, "Si_O_Si_bridges": 42, "oxygens_on_one_Si": 12, "O_O_bonds": 0}, "structure_from_the_learned_potentials": {"cell_angstrom": [10.5, 10.5, 29.0], "elements": "O O O O O O O O O Si O O Si Si O Si Si Si O O O O O O O Si O O O O O Si O O O O O O O O O O Si Si Si O Si O O O Si O O O Si Si O O Si Si Si O Si O Si Si O O Si O Si Si O Hf O O Hf Hf Hf O O Hf Hf O O O O Hf O O O O Hf Hf Hf Hf Hf O O O O Hf Hf O O O Hf O Hf O O O Hf Hf O O Hf O O Hf O Hf O O O Hf Hf O O O O O O Hf O O O O O O O O O O O O O Dy O O Dy O O O Dy Dy O Ti Ti O O O Dy Dy O", "tags": "011011101101010001010010001001110010000111001101111111010001000001001111211122121221111211221111112221122222122211212222221212211111221222121111111111111111111111111", "positions_angstrom": [[2.528, 2.356, 7.693], [2.311, 8.696, 10.911], [8.391, 10.25, 10.501], [9.384, 2.866, 5.42], [2.956, 3.45, 11.784], [0.144, 4.212, 11.831], [9.31, 8.691, 13.791], [5.701, 1.542, 8.078], [4.213, 1.875, 10.154], [1.416, 7.766, 9.894], [9.777, 0.232, 5.69], [1.211, 6.293, 10.584], [1.121, 2.605, 8.467], [7.923, 1.141, 11.224], [4.651, 5.591, 5.15], [5.046, 5.304, 8.304], [5.757, 1.38, 6.465], [8.998, 9.065, 9.558], [10.267, 6.33, 7.505], [0.015, 9.915, 15.955], [6.161, 8.542, 7.808], [0.676, 4.146, 8.31], [8.475, 0.545, 14.825], [8.3, 8.687, 6.138], [2.06, 7.514, 8.291], [2.782, 2.344, 6.074], [2.517, 0.754, 11.742], [6.246, 7.569, 5.365], [6.214, 5.723, 7.272], [7.872, 7.879, 9.49], [10.428, 8.424, 10.012], [10.309, 5.604, 11.112], [2.756, 3.814, 5.386], [6.211, 10.37, 5.991], [6.89, 2.026, 10.322], [10.495, 1.789, 7.625], [9.468, 9.701, 8.144], [2.093, 6.323, 5.981], [4.251, 1.66, 5.852], [5.58, 8.632, 10.551], [1.47, 2.202, 9.971], [2.159, 9.656, 13.696], [6.706, 8.83, 6.311], [8.045, 3.649, 6.006], [2.712, 9.711, 12.141], [4.272, 9.395, 12.538], [3.29, 5.213, 5.969], [7.198, 7.733, 12.42], [7.123, 0.927, 12.629], [5.218, 6.568, 9.293], [2.805, 2.108, 10.909], [5.464, 3.973, 9.156], [6.368, 2.297, 14.884], [9.552, 6.584, 12.158], [1.117, 7.121, 7.02], [6.974, 0.91, 14.253], [1.428, 1.684, 5.425], [7.371, 4.934, 5.178], [9.78, 4.975, 8.272], [9.922, 2.967, 12.618], [6.162, 5.963, 5.667], [6.855, 2.518, 6.03], [9.676, 9.382, 6.573], [8.59, 4.231, 7.446], [10.389, 1.69, 5.994], [6.22, 7.892, 9.284], [3.717, 4.89, 7.499], [0.492, 8.458, 6.328], [9.107, 9.586, 15.143], [9.364, 5.31, 9.8], [5.571, 2.377, 9.441], [8.572, 7.366, 13.173], [3.522, 9.054, 23.85], [4.277, 2.859, 15.63], [1.747, 0.398, 17.96], [3.693, 4.92, 16.311], [1.772, 2.653, 23.42], [1.773, 7.902, 23.417], [8.488, 6.672, 16.414], [7.024, 6.613, 23.786], [3.785, 7.895, 19.445], [3.522, 5.238, 22.319], [5.273, 7.901, 23.418], [1.468, 8.375, 18.648], [3.365, 0.148, 20.139], [7.11, 0.296, 20.175], [7.285, 2.721, 19.117], [0.026, 10.488, 22.319], [8.875, 0.392, 18.073], [3.433, 5.422, 20.186], [0.02, 3.803, 23.843], [5.271, 9.368, 22.03], [1.637, 1.51, 19.738], [4.183, 9.516, 14.657], [6.838, 4.378, 18.15], [3.339, 9.507, 18.328], [3.469, 4.334, 18.354], [5.147, 5.431, 18.394], [0.023, 6.614, 23.786], [3.524, 1.363, 23.792], [1.773, 4.117, 22.028], [0.013, 9.673, 18.076], [5.502, 6.929, 19.755], [8.775, 9.372, 22.026], [1.775, 1.391, 21.838], [8.776, 6.643, 21.832], [8.772, 2.651, 23.413], [0.024, 9.055, 23.844], [8.818, 1.538, 19.716], [7.02, 3.802, 23.839], [5.269, 1.389, 21.832], [7.024, 1.362, 23.783], [8.699, 6.669, 19.736], [1.839, 6.679, 19.668], [5.272, 6.64, 21.834], [5.035, 7.654, 14.27], [5.271, 2.652, 23.413], [8.772, 4.12, 22.025], [8.778, 1.392, 21.83], [0.022, 5.237, 22.318], [1.775, 6.639, 21.834], [7.023, 10.486, 22.317], [3.671, 0.988, 15.111], [3.523, 3.804, 23.845], [6.029, 10.202, 14.718], [7.022, 5.237, 22.318], [3.523, 10.486, 22.323], [9.242, 8.063, 18.379], [2.22, 2.894, 16.033], [0.032, 5.926, 20.201], [7.016, 5.39, 20.126], [0.031, 0.037, 20.097], [1.776, 9.366, 22.026], [8.774, 7.904, 23.414], [7.124, 8.022, 20.084], [3.522, 6.612, 23.79], [0.023, 1.362, 23.789], [5.27, 4.118, 22.023], [5.156, 10.369, 18.124], [7.023, 9.053, 23.843], [10.277, 6.28, 16.003], [3.212, 2.704, 19.449], [6.844, 5.104, 16.201], [0.01, 2.616, 19.552], [2.28, 5.541, 13.817], [5.072, 2.996, 17.529], [8.692, 3.564, 13.461], [4.94, 6.721, 16.219], [4.684, 4.063, 13.983], [4.639, 6.177, 12.034], [1.481, 5.005, 15.752], [8.567, 5.431, 18.103], [8.169, 8.712, 16.135], [1.838, 5.457, 18.074], [1.438, 1.018, 14.983], [6.946, 4.377, 14.102], [0.478, 2.243, 13.593], [3.517, 4.894, 12.777], [5.394, 7.823, 12.247], [6.324, 7.468, 17.727], [9.289, 1.964, 11.486], [8.066, 6.387, 14.381], [7.167, 9.418, 18.266], [5.252, 1.505, 19.533], [3.658, 8.645, 16.457]]}, "structure_after_r2SCAN": {"cell_angstrom": [10.5, 10.5, 29.0], "elements": "O O O O O O O O O Si O O Si Si O Si Si Si O O O O O O O Si O O O O O Si O O O O O O O O O O Si Si Si O Si O O O Si O O O Si Si O O Si Si Si O Si O Si Si O O Si O Si Si O Hf O O Hf Hf Hf O O Hf Hf O O O O Hf O O O O Hf Hf Hf Hf Hf O O O O Hf Hf O O O Hf O Hf O O O Hf Hf O O Hf O O Hf O Hf O O O Hf Hf O O O O O O Hf O O O O O O O O O O O O O Dy O O Dy O O O Dy Dy O Ti Ti O O O Dy Dy O", "tags": "011011101101010001010010001001110010000111001101111111010001000001001111211122121221111211221111112221122222122211212222221212211111221222121111111111111111111111111", "positions_angstrom": [[2.528, 2.356, 7.693], [2.258, 8.646, 10.863], [8.425, 10.214, 10.48], [9.384, 2.866, 5.42], [2.79, 3.39, 11.688], [0.081, 4.108, 11.829], [8.959, 8.616, 13.521], [5.701, 1.542, 8.078], [4.26, 1.862, 10.197], [1.388, 7.69, 9.869], [9.777, 0.232, 5.69], [1.201, 6.204, 10.559], [1.121, 2.605, 8.467], [7.943, 1.071, 11.229], [4.651, 5.591, 5.15], [5.046, 5.304, 8.304], [5.757, 1.38, 6.465], [9.0, 9.024, 9.534], [10.267, 6.33, 7.505], [-0.182, 9.592, 15.712], [6.161, 8.542, 7.808], [0.676, 4.146, 8.31], [8.327, 0.408, 14.751], [8.3, 8.687, 6.138], [2.06, 7.514, 8.291], [2.782, 2.344, 6.074], [2.485, 0.704, 11.726], [6.246, 7.569, 5.365], [6.214, 5.723, 7.272], [7.865, 7.857, 9.471], [10.397, 8.323, 9.976], [10.301, 5.511, 11.093], [2.756, 3.814, 5.386], [6.211, 10.37, 5.991], [6.972, 2.033, 10.307], [10.495, 1.789, 7.625], [9.468, 9.701, 8.144], [2.093, 6.323, 5.981], [4.251, 1.66, 5.852], [5.541, 8.696, 10.487], [1.446, 2.087, 9.932], [2.026, 9.532, 13.621], [6.706, 8.83, 6.311], [8.045, 3.649, 6.006], [2.615, 9.65, 12.097], [4.178, 9.317, 12.466], [3.29, 5.213, 5.969], [7.024, 7.28, 12.108], [7.011, 0.772, 12.529], [5.243, 6.563, 9.296], [2.788, 2.024, 10.855], [5.475, 3.966, 9.163], [6.217, 2.185, 14.666], [9.55, 6.498, 12.116], [1.117, 7.121, 7.02], [6.843, 0.768, 14.143], [1.428, 1.684, 5.425], [7.371, 4.934, 5.178], [9.78, 4.975, 8.272], [9.912, 2.921, 12.745], [6.162, 5.963, 5.667], [6.855, 2.518, 6.03], [9.676, 9.382, 6.573], [8.59, 4.231, 7.446], [10.389, 1.69, 5.994], [6.22, 7.9, 9.276], [3.717, 4.89, 7.499], [0.492, 8.458, 6.328], [8.873, 9.385, 14.955], [9.337, 5.248, 9.797], [5.609, 2.368, 9.45], [8.382, 7.194, 12.968], [3.24, 8.601, 23.512], [4.214, 2.652, 15.337], [1.496, -0.009, 17.606], [3.466, 4.541, 15.938], [1.491, 2.2, 23.081], [1.491, 7.449, 23.079], [8.295, 6.367, 16.194], [6.743, 6.16, 23.448], [3.506, 7.449, 19.149], [3.24, 4.785, 21.981], [4.991, 7.448, 23.08], [1.205, 7.967, 18.37], [3.086, -0.282, 19.824], [6.839, -0.115, 19.85], [7.047, 2.331, 18.8], [-0.256, 10.036, 21.981], [8.617, -0.025, 17.781], [3.118, 4.948, 19.848], [-0.261, 3.351, 23.505], [4.99, 8.916, 21.692], [1.395, 1.104, 19.408], [4.068, 9.336, 14.542], [6.548, 3.992, 17.822], [3.068, 9.078, 18.072], [3.124, 3.853, 17.941], [4.824, 5.014, 18.035], [-0.258, 6.161, 23.448], [3.242, 0.911, 23.454], [1.492, 3.665, 21.69], [-0.252, 9.244, 17.803], [5.222, 6.484, 19.414], [8.493, 8.92, 21.688], [1.493, 0.938, 21.5], [8.494, 6.19, 21.494], [8.491, 2.198, 23.074], [-0.258, 8.603, 23.506], [8.552, 1.141, 19.39], [6.738, 3.349, 23.501], [4.988, 0.936, 21.494], [6.742, 0.91, 23.445], [8.428, 6.222, 19.421], [1.573, 6.221, 19.325], [4.991, 6.188, 21.496], [4.972, 7.51, 14.062], [4.989, 2.199, 23.075], [8.49, 3.668, 21.686], [8.496, 0.94, 21.492], [-0.26, 4.784, 21.979], [1.494, 6.187, 21.496], [6.741, 10.033, 21.979], [3.497, 0.829, 14.906], [3.241, 3.352, 23.507], [5.894, 10.08, 14.65], [6.74, 4.785, 21.979], [3.241, 10.034, 21.985], [8.977, 7.626, 18.08], [2.136, 2.574, 16.288], [-0.241, 5.469, 19.869], [6.72, 4.948, 19.787], [-0.218, -0.39, 19.773], [1.494, 8.913, 21.688], [8.492, 7.451, 23.076], [6.847, 7.584, 19.772], [3.241, 6.16, 23.451], [-0.259, 0.91, 23.451], [4.988, 3.666, 21.685], [4.881, 9.967, 17.836], [6.742, 8.601, 23.505], [10.06, 5.915, 15.764], [2.98, 2.27, 19.156], [6.58, 4.827, 15.888], [-0.238, 2.186, 19.203], [2.137, 5.444, 13.72], [4.909, 2.619, 17.234], [8.646, 3.488, 13.527], [4.661, 6.372, 15.904], [4.567, 3.978, 13.699], [4.319, 6.182, 11.789], [1.158, 4.52, 15.404], [8.292, 5.024, 17.789], [7.973, 8.443, 15.916], [1.578, 5.095, 17.686], [1.308, 0.809, 15.128], [6.786, 4.294, 13.794], [0.505, 2.46, 13.887], [3.341, 4.856, 12.61], [5.239, 7.706, 12.076], [6.042, 7.076, 17.428], [9.333, 1.784, 11.706], [7.879, 6.239, 14.183], [6.89, 9.02, 17.996], [5.007, 1.123, 19.208], [3.426, 8.302, 16.186]]}, "notes_on_the_results": {"known_limit": "Where our DFT code holds a lanthanide's 4f shell in the core, it uses pslibrary's PAW files with an added f projector. That projector was set by agreement with VASP, so a repeat in VASP isn't wholly independent. "}, "run_times": ["melt and quench of 2 cells with the learned potential PET-MAD, 64 runs (165 atoms): 1,990 to 5,839 s each on 4 vCPUs (AMD EPYC, Intel Xeon).", "r²SCAN relaxation in our DFT code, 128 runs (165 atoms): 114 to 1,464 s each on 16 vCPUs (AMD EPYC, Intel Xeon).", "HSE06 single point in our DFT code, 4 runs (165 atoms): 517 to 882 s each on 16 vCPUs (AMD EPYC)."]}